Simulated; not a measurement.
{"formula": "MgB9N", "space_group": "R-3m", "property": "band gap", "method": {"name": "HSE06, without phonons or spin–orbit coupling, but for the values that name the coupling", "program": "dft", "known_error": "In our tests on 150 semiconductors to which it gave 1 to 4 eV, HSE06 missed the measured gap by 0.3 eV on average, and was up to about 1 eV too narrow in ionic ones."}, "notes": ["Coordinates of k are in the reciprocal axes of the conventional cell."], "structure": {"cell": {"a": 5.478, "c": 19.987}, "sites": [["Mg", "6c", 0, 0, 0.1959], ["B", "18h", 0.1059, 0.8941, 0.5361], ["B", "18h", 0.1078, 0.8922, 0.0676], ["B", "18h", 0.1562, 0.8438, 0.6827], ["N", "6c", 0, 0, 0.3004]], "relaxed_in": "r²SCAN", "starting_structure": "a measured one from the Crystallography Open Database"}, "values": {"band_gap_eV": 2.37, "gap_type": "indirect", "valence_top_at": "zone-boundary point k = (0, 0, 1.5)", "conduction_bottom_at": "zone-boundary point k = (0.5, 0, 0.5)", "least_direct_gap_eV": 2.43, "least_direct_gap_at": "zone-boundary point k = (0.5, 0, 0.5)", "band_gap_with_spin_orbit_eV": 2.37}, "ground_state": {"method": "r²SCAN", "program": "dft", "energy_above_hull_meV_per_atom": 0, "band_gap_eV": 1.89, "magnetic_order": "none"}, "notes_on_the_results": {"notes": ["Spin–orbit coupling doesn't change the gap in r²SCAN on this structure, and so is taken not to change HSE06's."]}, "run_times": {"this_property": ["HSE06 single point with band energies (22 atoms, 108 k-points, bands at 3 k-points): 49 s on 16 vCPUs (AMD EPYC).", "r²SCAN+SOC single point with band energies (22 atoms, 108 k-points, with a search for the band edges): 1.8 min on 16 vCPUs (AMD EPYC).", "Together these used 41 vCPU-minutes.", "Of these, the runs added for a study of the band edges with spin–orbit coupling used 28 vCPU-minutes."]}}